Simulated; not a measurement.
{"formula": "Ni2TiGa", "space_group": "Fm-3m", "property": "relaxed structure and formation energy", "method": {"name": "r²SCAN", "program": "dft", "known_error": "On alloys and other crystals with few anions or none in our tests, it missed measured formation enthalpies by 0.05 eV per atom and volumes by 1.5% on average."}, "notes": ["A learned potential took the relaxation's first steps, and DFT finished it. No distortion of lower symmetry was looked for, except any that an order of spins or orbitals brings, so the crystal may be unstable against one.", "The hull is built from a list of measured and predicted phases of these elements, in the same method. Most of those were relaxed by a learned potential and then loosely by DFT, which in a few left the potential's cell as it was.", "In our tests the cohesive energies of 22 transition metals missed by 0.4 eV per atom on average, and a compound carries its elements' errors in proportion.", "The states at the Fermi level are averaged over about 0.1 eV.", "Our list of phases has no other structure of this formula, so none was compared."], "values": {"formation_energy_eV_per_atom": -0.555, "energy_above_hull_meV_per_atom": 0, "cohesive_energy_eV_per_atom": 4.76, "band_gap_eV": 0.0, "states_at_fermi_level_per_eV_per_atom": 0.84, "unenhanced_sommerfeld_coefficient_mJ_per_K2_per_mol_of_atoms": 1.97, "density_g_per_cm3": 7.87, "volume_Å3_per_atom": 12.4, "magnetic_order": "none", "dimensions_of_bonding": 3, "is_polar": false, "nearest_neighbours_Å": {"Ni–Ga": 2.53, "Ni–Ti": 2.53}, "neighbours": {"Ni": "4 Ti at 2.53 Å, 4 Ga at 2.53 Å and 6 Ni at 2.92 Å", "Ti": "8 Ni at 2.53 Å and 6 Ga at 2.92 Å", "Ga": "8 Ni at 2.53 Å and 6 Ti at 2.92 Å"}, "lowest_mixture_of_other_formulas": [{"formula": "TiNi3Ga2", "space_group": "P-3m1", "share_of_atoms": 0.375, "formation_energy_eV_per_atom": -0.481, "structure_is_from": "Alexandria"}, {"formula": "TiNiGa", "space_group": "P-62m", "share_of_atoms": 0.375, "formation_energy_eV_per_atom": -0.58, "structure_is_from": "the Materials Project"}, {"formula": "TiNi3", "space_group": "P6_3/mmc", "share_of_atoms": 0.25, "formation_energy_eV_per_atom": -0.465, "structure_is_from": "the Materials Project"}], "energy_above_that_mixture_meV_per_atom": -41}, "measured": ["Measured at an unlisted temperature: a = 5.880 Å (Dopovidi Akademii Nauk Ukrains'koi RSR, page 1329, 1962; COD 1522461). The relaxed volume is 2.4% smaller.", "The measured enthalpy of formation is −0.441 ± 0.023 eV per atom, by high-temperature direct reaction calorimetry, taken here to be of the form with space group Fm-3m (Yin et al., Journal of Alloys and Compounds, 2015).", "A measured enthalpy of formation is usually for about 298 K, and from the elements in their standard states. It includes zero-point motion and the heat that the compound and its elements take up from 0 K, which a calculated formation energy leaves out.", "Measured: formation enthalpy -170 kJ/mol, or -0.4405 eV/atom (298 K, direct reaction calorimetry).", "Measured: formation enthalpy -170 kJ/mol (298 K, direct reaction calorimetry).", "Measured: volume 12.71 Å³/atom (diffraction)."], "structure": {"cell": {"a": 5.833}, "sites": [["Ni", "8c", 0.25, 0.25, 0.25], ["Ti", "4a", 0, 0, 0], ["Ga", "4b", 0.5, 0.5, 0.5]], "relaxed_in": "r²SCAN", "before_relaxation": {"source": "a measured one from the Crystallography Open Database", "space_group": "Fm-3m", "cell": {"a": 5.88}, "sites": [["Ni", "8c", 0.25, 0.25, 0.25], ["Ti", "4a", 0, 0, 0], ["Ga", "4b", 0.5, 0.5, 0.5]]}}, "notes_on_the_results": {"notes": ["The formation energy is relative to ferromagnetic fcc Ni, ω-Ti (lower in r²SCAN than its usual form) and α-Ga.", "The relaxed crystal is itself among the listed phases, one from the Materials Project, and the Materials Project or the COD lists a sample in its space group.", "No lower state came from starting with parallel or opposed spins."]}, "run_times": {"relaxation_and_ground_state": ["r²SCAN single point, 16 runs: from 3 s (4 atoms, 9×9×9 k-mesh, light settings) to 32 s (4 atoms, 9×9×9 k-mesh, spin-polarised, light settings) on 4 vCPUs (AMD EPYC), summing to 3.7 min.", "r²SCAN relaxation, 2 runs (4 atoms): 11 s (9×9×9 k-mesh, 4 steps) and 25 s (16×16×16 k-mesh, 2 steps) on 4 vCPUs.", "r²SCAN single point with band energies (4 atoms, 1,024 k-points, bands at 145 k-points): 4 s on 4 vCPUs (AMD EPYC).", "Together these used 18 vCPU-minutes."]}}